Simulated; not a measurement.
{"property": "energy of a planar fault", "host": "InN", "host_structure": "wurtzite", "fault": "I1 stacking fault on (0 0 0 1)", "condition": "−2% of biaxial strain", "series": ["The I1 stacking fault on (0 0 0 1) in wurtzite InN, by biaxial strain"], "definition": "The energy is the excess over the perfect crystal, for each unit of the fault's area. The strain lies in the fault's plane, and the crystal is free along the normal.", "method": "r²SCAN, with plane waves and PAW, in a periodic cell of 34 atoms with no vacuum, and one fault in its 49 Å. The stacking defines the structure, so none was searched for. The atoms and the cell relaxed along the normal, keeping the threefold symmetry. The plane waves faded out smoothly about a cutoff of 510 eV, with Gaussian smearing of 0.01 eV, and energies are taken to zero width. It was relaxed on 8×8×1 (generalised) k-points, and its energy is on 13×13×1 (generalised). The DFT code's search for lower electronic states ran on each final structure, and included magnetic ones. HSE06, PBEsol and LDA repeated it as single points on r²SCAN's structures, at 480, 480 and 480 eV. The structures were scaled by 0.998 for PBEsol and 0.988 for LDA, which brings the pure host to that functional's own volume. HSE06 took the coarser mesh, and its energies add r²SCAN's change from that to the finer one. TASK gave band edges alone. There is no spin–orbit coupling, and no vibration or temperature. Neighbours are listed out to 2.64 Å, or to 1.22 times the nearest one's distance if that is more.", "known_errors": "Against measured intrinsic, I2 and single Shockley faults in 20 semiconductors, the median error was 10% (6 mJ/m²) in r²SCAN, 11% in HSE06, 18% in PBEsol and 29% in LDA. r²SCAN missed by a factor of 1.7 to 4.6 in ZnO, where it was low, and in GaN, InN, BeO, ZnS and ZnSe, where it was high. Other stackings' energies weren't checked. Cells half as long again moved 14 faults' energies by 1.2 mJ/m² (0.5%) on average, and at most by 9 (2.5%). The effect of strain or of carriers hasn't been checked against measurements.", "fault_energy_mJ_per_m2": {"r2SCAN": 32.4, "HSE06": 38.9, "PBEsol": 26.4, "LDA": 26.7}, "agreement": "The methods agree on the sign. They span 12.5, or 40% of their mean size.", "band_edges": {"about": "These are one-electron levels of the repeated cell, with no exciton. Each shift is from the perfect crystal's edge, aligned by the atoms' potentials midway between faults, and a narrowing over the gap means that the bands overlap. r²SCAN looked for the edges at the crystal's valleys and along lines of the plane's zone, and the other functionals took its best k-points, which are in the cell's first two reciprocal vectors. A share is a level's within 5 Å of a fault's middle, where 24% of the atoms lie. A level that the fault binds weakly or repels depends on the faults' spacing, and on the field that their steps of potential leave between them. A shift away from the gap comes from the repetition, and a lone fault has none. Against 12 measured falls of an exciton's energy at stacking faults, HSE06's narrowing had a median error of 23% (0.03 eV). It was within 15% for six of seven faults in 4H-SiC and 78% too large for the (4,1) fault, and 31 to 52% too small in GaN, ZnO and GaAs. Other boundaries' levels weren't checked. Cells half as long again moved five narrowings by 0.02 eV (14%) on average, and more than doubled 3C-SiC's, which is polar.", "HSE06": {"perfect_gap_eV": 0.671, "narrowing_eV": 0.02, "last_filled_level": {"shift_eV": 0.009, "share_near_a_fault": 0.27, "k_in_the_plane": [0.0, 0.0]}, "first_empty_level": {"shift_eV": -0.011, "share_near_a_fault": 0.25, "k_in_the_plane": [0.0, 0.0]}}, "TASK": {"perfect_gap_eV": 0.563, "narrowing_eV": 0.022, "last_filled_level": {"shift_eV": 0.01, "share_near_a_fault": 0.27, "k_in_the_plane": [0.0, 0.0]}, "first_empty_level": {"shift_eV": -0.013, "share_near_a_fault": 0.25, "k_in_the_plane": [0.0, 0.0]}}, "agreement_on_the_narrowing": "The methods agree on the sign. They span 0.002, or 10% of their mean size."}, "rise_in_an_electron's_potential_energy_across_the_fault_towards_the_cation_face_eV": {"r2SCAN": -0.068, "HSE06": -0.081, "PBEsol": -0.058, "LDA": -0.058}, "at_the_fault_r2SCAN": {"energy_for_each_cell_of_the_plane_meV": 21.2, "area_of_that_cell_ang2": 10.47, "on_the_coarser_mesh_mJ_per_m2": 32.7, "expansion_along_the_normal_ang": 0.012, "layers_by_cubic_or_hexagonal_stacking": "hhhhhhhhchhhhhhhh", "nearest_inequivalent_atoms": [{"element": "N", "height_ang": -4.74, "stacking": "hexagonal", "neighbours_ang": "3 In at 2.142, 1 In at 2.159", "bader_charge_e": -1.56}, {"element": "In", "height_ang": -3.99, "stacking": "hexagonal", "neighbours_ang": "3 N at 2.142, 1 N at 2.159", "bader_charge_e": 1.56}, {"element": "N", "height_ang": -1.83, "stacking": "hexagonal", "neighbours_ang": "3 In at 2.142, 1 In at 2.159", "bader_charge_e": -1.55}, {"element": "In", "height_ang": -1.08, "stacking": "cubic", "neighbours_ang": "3 N at 2.142, 1 N at 2.163", "bader_charge_e": 1.55}, {"element": "N", "height_ang": 1.08, "stacking": "cubic", "neighbours_ang": "3 In at 2.143, 1 In at 2.163", "bader_charge_e": -1.55}, {"element": "In", "height_ang": 1.83, "stacking": "hexagonal", "neighbours_ang": "3 N at 2.143, 1 N at 2.159", "bader_charge_e": 1.55}, {"element": "N", "height_ang": 3.99, "stacking": "hexagonal", "neighbours_ang": "3 In at 2.142, 1 In at 2.159", "bader_charge_e": -1.56}, {"element": "In", "height_ang": 4.74, "stacking": "hexagonal", "neighbours_ang": "3 N at 2.142, 1 N at 2.159", "bader_charge_e": 1.56}]}, "perfect_crystal_r2SCAN": {"space_group": "P6_3mc (186)", "unstrained_cell_to_which_the_indices_refer": {"a_ang": 3.548, "b_ang": 3.548, "c_ang": 5.722, "alpha": 90.0, "beta": 90.0, "gamma": 120.0}, "bulk_modulus_at_fixed_shape_and_sites_GPa": 140, "unstrained_gap_eV": 0.08, "stress_xx_yy_zz_GPa_tension_positive": [-5.5, -5.5, 0.0], "atoms": [{"element": "N", "neighbours_ang": "3 In at 2.142, 1 In at 2.159", "bader_charge_e": -1.56}, {"element": "In", "neighbours_ang": "3 N at 2.142, 1 N at 2.159", "bader_charge_e": 1.56}]}, "structure_r2SCAN": {"space_group": "R3m (160)", "cell_ang": [[3.477, 0.0, 0.0], [1.738, 3.011, 0.0], [-1.738, 1.004, 49.411]], "atoms_ang": ["In 0.000 0.000 -0.006", "N 1.738 3.011 2.153", "In 3.477 2.007 2.900", "N 3.477 2.007 5.059", "In 1.738 3.011 5.806", "N 1.738 3.011 7.965", "In 3.477 2.007 8.712", "N 3.477 2.007 10.871", "In 1.738 3.011 11.618", "N 1.738 3.011 13.777", "In 3.477 2.007 14.524", "N 3.477 2.007 16.682", "In 1.738 3.011 17.429", "N 1.738 3.011 19.588", "In 3.477 2.007 20.336", "N 3.477 2.007 22.494", "In 1.738 3.011 23.243", "N 1.738 3.011 25.407", "In 1.738 1.004 26.158", "N 1.738 1.004 28.317", "In 1.738 3.011 29.064", "N 1.738 3.011 31.223", "In 1.738 1.004 31.970", "N 1.738 1.004 34.129", "In 1.738 3.011 34.876", "N 1.738 3.011 37.034", "In 1.738 1.004 37.781", "N 1.738 1.004 39.940", "In 1.738 3.011 40.687", "N 1.738 3.011 42.846", "In 1.738 1.004 43.593", "N 1.738 1.004 45.752", "In 1.738 3.011 46.499", "N 1.738 3.011 48.658"]}, "run_times": ["r²SCAN relaxation of the perfect crystal, in the DFT code (4 atoms): 14 s on 8 vCPUs (AMD EPYC).", "r²SCAN relaxation of a fault, with single points of it and of the perfect crystal, in the DFT code (34 atoms): 327 s on 16 vCPUs (Intel Xeon 6975P-C).", "HSE06 single points on r²SCAN's structures, in the DFT code (34 atoms): 582 s on 16 vCPUs (AMD EPYC).", "PBEsol search for the perfect crystal's volume, in the DFT code (4 atoms): 5 s on 8 vCPUs (AMD EPYC).", "PBEsol single points on r²SCAN's structures, in the DFT code (34 atoms): 270 s on 16 vCPUs (AMD EPYC 9755).", "LDA search for the perfect crystal's volume, in the DFT code (4 atoms): 6 s on 8 vCPUs (AMD EPYC).", "LDA single points on r²SCAN's structures, in the DFT code (34 atoms): 174 s on 16 vCPUs (Intel Xeon).", "TASK single points on r²SCAN's structures, in the DFT code (34 atoms): 196 s on 16 vCPUs (AMD EPYC)."]}